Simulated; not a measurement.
{"formula": "Zn4BeS5", "space_group": "I-4m2", "property": "lattice thermal conductivity", "of": {"temperature_K": 300}, "method": {"name": "the phonons' Boltzmann equation with three-phonon, four-phonon and isotope scattering, and wave-like tunnelling between branches, on forces from r²SCAN", "program": "The DFT code, phono3py 4.13 and FourPhonon 1.3, with our own scripts for the force constants", "known_error": "In our test of r²SCAN near 300 K on 44 crystals that are bonded in three dimensions, it lay typically 13% above single crystals' measured values and 50% above polycrystals', and one in ten was off by a factor of 2."}, "notes": ["Zn and Be are ordered here on sites with like surroundings, over which a real sample may mix them at random. The conductivity is the ordered model's. Scattering by disorder is left out, so the disordered alloy's may be several times lower, above all where it mixes unlike masses.", "The conductivity is a mean over directions, for the perfect lattice as it is at 0 K, whether or not that survives to this temperature.", "The force constants were fitted to the forces in 128 randomly displaced supercells, with Born charges found by perturbation theory with r²SCAN.", "The strongest bonds set the cubic forces' share, which says little of a loosely held atom.", "The carriers' medians are weighted by the heat that each mode carries, and that of the free path needn't be the product of the other two. These medians follow whichever modes still carry the heat, so more scattering can raise them.", "Branches are counted from the lowest at each wavevector.", "The phonons' mesh has 1,014 wavevectors, and a listed mode's share of the heat is that of all its equivalent wavevectors together. The modes nearest Γ also stand for the longer waves that the mesh misses, so their shares, and those of the lowest frequencies, depend on the mesh.", "Tunnelling between branches is in the conductivity, and is left out of the shares of the heat and of the medians.", "The grains' walls are taken to scatter every phonon. The values by axis within one grain have the bulk crystal's tunnelling.", "An element's sites are numbered in the order in which the structure lists them.", "Wavevectors q are in the reciprocal axes of the conventional cell.", "The remaining notes are on the crystal's structure and ground state.", "The gap in r²SCAN is typically 20 to 30% too narrow, by our tests."], "values": {"conductivity_W_per_m_K": 20, "conductivity_by_axis_W_per_m_K": {"a": 22, "b": 22, "c": 16}, "isotopically_pure_conductivity_W_per_m_K": 21, "conductivity_in_100_nm_grains_W_per_m_K": 7.0, "conductivity_by_axis_within_one_100_nm_grain_W_per_m_K": {"a": 8.5, "b": 8.5, "c": 4.1}, "frequency_below_which_heat_is_carried_in_100_nm_grains_cm-1": {"50%": 76, "90%": 166}, "percent_of_heat_by_the_lowest_three_branches_in_100_nm_grains": 52, "lattice_thermal_diffusivity_mm2_per_s": 10, "isochoric_heat_capacity_MJ_per_m3_K": 1.96, "heat_carriers": {"median_free_path_nm": 230, "median_speed_km_per_s": 3.0, "median_lifetime_ps": 66, "percent_of_heat_capacity_that_carries_half_the_heat": 0.51}, "frequency_below_which_heat_is_carried_cm-1": {"50%": 50, "90%": 100}, "percent_of_heat_by_frequency_cm-1": {"0 to 20": 6, "20 to 40": 29, "40 to 60": 28, "60 to 80": 19, "80 to 100": 9, "100 to 120": 3, "120 to 140": 2, "140 to 160": 1, "over 160": 4}, "percent_of_heat_by_branch": {"1": 29, "2": 23, "3": 24, "4": 5, "5": 5, "6": 2, "7 to 30": 12}, "modes_that_carry_the_most_heat": [{"branch": 3, "at": "q = (1/13, 0, 0)", "equivalent_wavevectors": 4, "frequency_cm-1": 41, "speed_km_per_s": 5.8, "lifetime_ps": 190, "percent_of_heat": 6.2}, {"branch": 2, "at": "q = (1/13, 0, 1/3)", "equivalent_wavevectors": 8, "frequency_cm-1": 24, "speed_km_per_s": 3.0, "lifetime_ps": 400, "percent_of_heat": 5.8}, {"branch": 3, "at": "q = (0, 0, 1/3)", "equivalent_wavevectors": 2, "frequency_cm-1": 23, "speed_km_per_s": 5.5, "lifetime_ps": 680, "percent_of_heat": 5.0}, {"branch": 1, "at": "q = (1/13, 0, 1/3)", "equivalent_wavevectors": 8, "frequency_cm-1": 23, "speed_km_per_s": 2.9, "lifetime_ps": 320, "percent_of_heat": 4.1}, {"branch": 3, "at": "q = (1/13, 0, 1/3)", "equivalent_wavevectors": 8, "frequency_cm-1": 51, "speed_km_per_s": 5.9, "lifetime_ps": 58, "percent_of_heat": 3.2}, {"branch": 1, "at": "q = (1/13, 1/13, 1/3)", "equivalent_wavevectors": 8, "frequency_cm-1": 31, "speed_km_per_s": 3.1, "lifetime_ps": 220, "percent_of_heat": 3.0}, {"branch": 1, "at": "q = (1/13, 0, 0)", "equivalent_wavevectors": 4, "frequency_cm-1": 18, "speed_km_per_s": 2.5, "lifetime_ps": 470, "percent_of_heat": 2.8}, {"branch": 5, "at": "q = (1/13, 0, 2/3)", "equivalent_wavevectors": 8, "frequency_cm-1": 66, "speed_km_per_s": 5.5, "lifetime_ps": 57, "percent_of_heat": 2.0}], "heat_capacity_weighted_anharmonic_linewidth_percent_of_frequency": 1.2, "cubic_forces_at_classical_thermal_displacements_percent_of_harmonic": 19, "four_phonon_percent_of_heat_carrying_phonons_scattering": 11, "tunnelling_percent_of_conductivity": 1}, "structure": {"cell": {"a": 3.726, "c": 26.625}, "sites": [["Zn", "4e", 0, 0, 0.1981], ["Zn", "4e", 0, 0, 0.4057], ["Be", "2a", 0, 0, 0], ["S", "2c", 0, 0.5, 0.25], ["S", "4f", 0, 0.5, 0.042], ["S", "4f", 0, 0.5, 0.6462]], "relaxed_in": "r²SCAN", "starting_structure": "a calculated one, made by putting other elements into a structure from the Materials Project or the Crystallography Open Database and relaxing it with the learned potential PET-OMat"}, "ground_state": {"method": "r²SCAN", "program": "dft", "energy_above_hull_meV_per_atom": 22, "magnetic_order": "none"}, "notes_on_the_results": {"notes": ["The conductivity would be 14% higher without four-phonon scattering, and 1% lower in the relaxation-time approximation.", "Our own correction for the longest sound waves, which phono3py's mesh samples poorly, gives 14% of the conductivity.", "By the fitted force constants, the lowest optical mode at Γ is 73 cm⁻¹, moving the atoms mostly perpendicular to c, with 75% of its kinetic energy on Zn (42% on Zn2 and 32% on Zn1) and 25% on S (10% on S3); and the lowest mode of the waves that double the cell, at the zone-boundary point q = (0, 0, 1), is 43 cm⁻¹, moving the atoms mostly perpendicular to c, with 69% of its kinetic energy on Zn (54% on Zn1 and 15% on Zn2) and 30% on S (15% on S3 and 11% on S1).", "A separate calculation of its harmonic spectrum, by frozen waves, found no imaginary mode at its own wavevectors."]}, "run_times": {"this_property": ["Drawing of randomly displaced supercells: 1 s on 4 vCPUs (AMD EPYC).", "r²SCAN single point, 122 runs: from 6 s (30 atoms, 20 k-points) to 29 s (50 atoms, 24 k-points) on 16 vCPUs (AMD EPYC), summing to 23 min.", "r²SCAN single point, 10 runs (30 atoms, 16 k-points): 14 to 19 s each on 4 vCPUs (AMD EPYC), summing to 2.9 min.", "r²SCAN DFPT permittivity and Born charges with their ground state (10 atoms, 49 k-points, further k-points of its own for the field's response): 43 s on 4 vCPUs (AMD EPYC).", "phono3py and FourPhonon, phonon Boltzmann transport with three-phonon scattering and randomly sampled four-phonon processes, after a fit of force constants to given forces (10 atoms, 1,014 three-phonon q-points): 5.7 min on 16 vCPUs (AMD EPYC).", "Together these used 7.8 vCPU-hours."]}}